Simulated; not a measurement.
{"formula": "Sr2CuInO3S", "space_group": "P4/nmm", "property": "quasiparticle band gap", "method": {"name": "G₀W₀ from r²SCAN with the DFT code's correction for the incomplete basis, without phonons or spin–orbit coupling, but for the values that name the coupling", "program": "The DFT code, with the basis correction from", "known_error": "In our tests on 40 compounds of Cu, G₀W₀ from r²SCAN with the basis correction and the self-energy's diagonal alone missed 26 measured band gaps by 0.3 eV on average (by 14% in the median) and by 0.8 at worst, and was too wide in 6 and too narrow in 20. It lay from 0.19 eV below to 0.78 eV above the 14 measured optical gaps, which excitons can lower, and differed from them by 7% in the median. Spin–orbit coupling was included in those tests."}, "notes": ["For the gap with spin–orbit coupling, each band edge is moved as the coupling moves it in r²SCAN.", "Excitons absorb light below this gap: by some tens of meV in a covalent semiconductor, by up to several tenths of an eV in an oxide, and by 1 to 4 eV where molecular ions or separate groups, such as NO₂⁻ or VO₄³⁻, hold them."], "structure": {"origin_choice": 2, "cell": {"a": 4.09, "c": 15.518}, "sites": [["Sr", "2c", 0.25, 0.25, 0.1767], ["Sr", "2c", 0.25, 0.25, 0.4132], ["Cu", "2a", 0.75, 0.25, 0], ["In", "2c", 0.25, 0.25, 0.6998], ["O", "2c", 0.25, 0.25, 0.5651], ["O", "4f", 0.75, 0.25, 0.276], ["S", "2c", 0.25, 0.25, 0.9158]], "relaxed_in": "r²SCAN", "starting_structure": "a calculated one from the Materials Cloud three-dimensional crystals database, as copied in the data set Massive Atomic Diversity"}, "values": {"band_gap_eV": 2.35, "gap_type": "direct", "valence_top_at": "Γ", "conduction_bottom_at": "Γ", "least_direct_gap_eV": 2.35, "numerical_error_eV": 0.25, "quasiparticle_weight_at_valence_top": 0.73, "quasiparticle_weight_at_conduction_bottom": 0.82, "gap_between_the_same_states_in_r²SCAN_eV": 1.19, "gap_between_the_same_states_with_bare_exchange_eV": 10.6, "band_gap_with_spin_orbit_eV": 2.33, "least_direct_gap_with_spin_orbit_eV": 2.33}, "measured": ["Measured: band gap 2.29 eV (powder, diffuse reflectance)."], "ground_state": {"method": "r²SCAN", "program": "dft", "energy_above_hull_meV_per_atom": 68, "band_gap_eV": 1.2, "magnetic_order": "none"}, "notes_on_the_results": {"notes": ["On 36 k-points, with the screening and the empty bands cut off at 100 eV, G₀W₀'s gap is an unconverged 1.85 eV between the final edge states. Extrapolating the mesh, from 16 and 36 points, changes that by +0.01 eV. The DFT code's own correction for the incomplete basis, taken from two further runs on that finer mesh, one without it and one with it and with the program's own choice of bands and screening cutoff, changes it by +0.49 eV. An edge lies between the mesh's points, where the correction is interpolated. The numerical error is about ±0.25 eV, mostly from the basis. The basis's share of that error isn't measured for this crystal, but is taken as 40% of the correction, and at least 0.25 eV.", "The compact d levels of Cu converge very slowly with the basis in GW, so where they form a band edge, the gap rests on the DFT code's correction for that basis, and may be off by a few tenths of an eV.", "Spin–orbit coupling changes r²SCAN's gap by under 0.02 eV.", "As is usual, this G₀W₀ takes only the self-energy's diagonal, and linearises the quasiparticle equation. The weights Z are from the runs without the basis correction.", "The DFT code gives the quasiparticle levels and their correction for the basis, and our own scripts extrapolate them in k-points and interpolate them onto a denser mesh of k-points."]}, "run_times": {"this_property": ["G₀W₀@r²SCAN quasiparticle energies with their ground state (16 atoms, 16 k-points, 666 bands, 100 eV screening cutoff): 33 s on 4 vCPUs (AMD EPYC).", "G₀W₀@r²SCAN quasiparticle energies with their ground state (16 atoms, 36 k-points, 666 bands, 100 eV screening cutoff): 29 s on 16 vCPUs (Intel Xeon).", "r²SCAN single point with band energies (16 atoms, 32 k-points, bands at 10 k-points): 11 s on 4 vCPUs (AMD EPYC).", "G₀W₀@r²SCAN quasiparticle energies without the basis correction, with their ground state (16 atoms, 36 k-points, 666 bands, 100 eV screening cutoff): 74 s on 4 vCPUs (Intel Xeon).", "G₀W₀@r²SCAN quasiparticle energies with the basis correction, with their ground state (16 atoms, 36 k-points, 417 bands, 100 eV screening cutoff): 60 s on 4 vCPUs (Intel Xeon).", "r²SCAN+SOC single point with band energies (16 atoms, 32 k-points, with a search for the band edges over many further k-points): 12 s on 16 vCPUs (AMD EPYC).", "Together these used 23 vCPU-minutes."]}}